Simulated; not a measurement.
{"formula": "YScS3", "space_group": "Pnma", "property": "surface energy and band edges", "of": {"face": "(1 0 0)", "termination": "2 S, with Y at 0.60 Å beneath it as cut"}, "method": {"name": "r²SCAN on a slab, with HSE06 for the band edges that are marked so", "program": "dft", "known_error": "In our tests on ten faces, ionisation energies were on average 0.4 eV off in HSE06 and 0.8 in r²SCAN, and up to 1.1 and 1.7 too low (MgO), and seven faces' affinities 0.3 and 0.4 eV off on average, and up to 0.9 and 1.2; the surface energy is untested."}, "notes": ["The cut breaks 9.9 Y–S (2.73 to 2.91 Å) and 6.6 Sc–S (2.57 Å) bonds per nm², for the two new faces together.", "The slab is bare and stoichiometric. A learned potential (PET-OMat) chose its cut and starting positions, from which r²SCAN relaxed it, with its middle held. A reconstruction may have been missed.", "The remaining notes are on the crystal's structure and ground state.", "The gap in r²SCAN is typically 20 to 30% too narrow, by our tests."], "structure": {"cell": {"a": 7.006, "b": 9.522, "c": 6.385}, "sites": [["Y", "4c", 0.0998, 0.25, 0.4601], ["Sc", "4a", 0, 0, 0], ["S", "4c", 0.4518, 0.25, 0.6435], ["S", "8d", 0.1849, 0.5708, 0.6768]], "relaxed_in": "r²SCAN", "starting_structure": "a calculated one from the Materials Project", "slab": {"atoms": 60, "thickness_A": 21.0, "surface_cell": {"a": 6.38, "b": 9.52, "gamma": 90.0}}}, "values": {"surface_energy_J_per_m2": 0.84, "ionisation_energy_eV": 6.08, "electron_affinity_eV": 3.94, "ionisation_energy_hse06_eV": 6.41, "electron_affinity_hse06_eV": 3.65, "gap_at_face_eV": 2.14, "tensile_surface_stress_averaged_over_directions_N_per_m": 0.7, "outer_atoms_move_out_from_slab_middle_A": {"S": -0.2}}, "ground_state": {"method": "r²SCAN", "program": "dft", "energy_above_hull_meV_per_atom": 11, "magnetic_order": "none"}, "run_times": {"this_property": ["The learned potential PET-OMat, first guess at the structure, which DFT may not use (20 atoms): 8 s on 4 vCPUs (AMD EPYC).", "The learned potential PET-OMat, screening and relaxations of candidate slabs, 3 runs (at most 128 atoms): from 73 s (1 face) to 7.5 min (13 faces) on 16 vCPUs, summing to 10 min.", "r²SCAN relaxation in a fixed cell, 8 runs (cell with vacuum): from 11 s (40 atoms, 6 k-points, 5 steps) to 76 s (120 atoms, 4 k-points, 6 steps) on 16 vCPUs (AMD EPYC), summing to 6.1 min.", "r²SCAN single point, 9 runs (cell with vacuum): from 16 s (80 atoms, 2 k-points) to 67 s (120 atoms, 6 k-points) on 16 vCPUs (AMD EPYC), summing to 4.6 min.", "r²SCAN single point, 6 runs: from 11 s (20 atoms, 36 k-points) to 40 s (40 atoms, 9 k-points, cell with vacuum) on 4 vCPUs (AMD EPYC), summing to 2.3 min.", "r²SCAN single point with band energies, 4 runs (bands at 14 k-points, cell with vacuum): from 32 s (60 atoms, 12 k-points) to 2.3 min (120 atoms, 6 k-points) on 16 vCPUs (AMD EPYC), summing to 5.9 min.", "r²SCAN single point with band energies, 2 runs (20 atoms, 24 k-points, bands at 1 k-point): 10 to 11 s each on 4 vCPUs (AMD EPYC).", "HSE06 single point with band energies (20 atoms, 24 k-points, bands at 2 k-points): 53 s on 16 vCPUs (Intel Xeon).", "HSE06 single point, 4 runs (cell with vacuum): from 32 s (40 atoms, 4 k-points) to 1.9 min (80 atoms, 2 k-points) on 16 vCPUs (AMD EPYC), summing to 4.8 min.", "Together these used 8.9 vCPU-hours.", "These runs were for 4 cuts of its faces together."]}}